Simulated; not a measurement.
{"formula": "Sr8CaP6", "space_group": "R-3", "property": "effective masses", "method": {"name": "r²SCAN+rVV10 without spin–orbit coupling or phonons, as the bare bands' conductivity masses, averaged over each edge's carriers at 300 K", "program": "The DFT code and BoltzTraP2 26.3.1", "known_error": "In our tests against HSE06 with spin–orbit coupling, r²SCAN's mean masses were 8% off for the electrons of 12 semiconductors and 13% off for the holes of nine, which were mostly too light."}, "notes": ["A carrier's mass is the harmonic mean over directions.", "The distance to the next band is the least at one k-point, among the states within 0.1 eV of the edge.", "Coordinates of k are in the reciprocal axes of the conventional cell."], "caution": "The crystal's structure or ground state is in some doubt; see the notes after the results.", "values": {"electron_mass_mₑ": 0.47, "electron_masses_by_direction_mₑ": {"in the ab plane": 0.49, "along c": 0.44}, "electron_density_of_states_mass_mₑ": 0.73, "effective_density_of_conduction_states_at_300_K_per_cm3": 1.6e+19, "conduction_bottom_at": "near k = (0, 0, 1)", "distance_to_the_next_conduction_band_eV": 0.28, "hole_mass_mₑ": 0.51, "hole_masses_by_direction_mₑ": {"in the ab plane": 1.6, "along c": 0.22}, "hole_density_of_states_mass_mₑ": 0.76, "effective_density_of_valence_states_at_300_K_per_cm3": 1.7e+19, "valence_top_at": "Γ", "distance_to_the_next_valence_band_eV": 0.61}, "structure": {"cell": {"a": 8.812, "c": 19.887}, "sites": [["Sr", "6c", 0, 0, 0.3335], ["Sr", "18f", 0.0004, 0.3334, 0.8959], ["Ca", "3a", 0, 0, 0], ["P", "18f", 0.0004, 0.3302, 0.0717]], "relaxed_in": "r²SCAN+rVV10", "starting_structure": "a calculated one from the Alexandria database"}, "ground_state": {"method": "r²SCAN+rVV10", "program": "dft", "energy_above_hull_meV_per_atom": 37, "magnetic_order": "none"}, "notes_on_the_results": {"notes": ["The remaining notes are on the crystal's structure and ground state.", "At its size, the gap in r²SCAN+rVV10 is typically 20 to 40% too narrow, by our tests, and can be under half the real one."]}, "run_times": {"this_property": ["r²SCAN+rVV10 single point with band energies, 6 runs (15 atoms, 4×4×4 k-mesh): from 8 s (bands at 23 k-points) to 25 s (bands at 320 k-points) on 16 vCPUs (AMD EPYC), summing to 1.9 min.", "BoltzTraP2, band interpolation and Boltzmann transport (15 atoms, 4 bands, 652 irreducible k-points): 17 s on 4 vCPUs (AMD EPYC).", "Together these used 31 vCPU-minutes."]}}